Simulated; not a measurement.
{"formula": "CsCaMnBr5", "space_group": "C2/c", "property": "magnetic ordering temperature, exchange couplings and magnons", "method": {"name": "r²SCAN+U+rVV10 (U = 1.7 eV on Mn) fit to collinear orders' energies, with a classical Monte Carlo", "program": "The DFT code and UppASD 6.0.2", "known_error": "On oxides and fluorides with a U it was mostly too low, and came within a quarter of the measured ordering temperature for 7 of 9 in our first test but only 1 of 11 in a second, where it gave 0.1 to 2 times the measured one, and it was far too high for a ferromagnetic iodide."}, "notes": ["These values belong to the calculated collinear order, which may well not be the real one, and another order would have others.", "The couplings are from the energies of collinear orders, with the relaxed crystal held. 12 runs were made, in cells of up to 32 atoms. The k-meshes have 8 to 18 points.", "The model leaves out anisotropy, which can hold a collinear order against a small gain.", "The Curie–Weiss temperature is much rougher than an ordering temperature, and can have the wrong sign where couplings compete.", "A coupling's neighbours are the number of such pairs that an atom of its first site has, on average.", "With the same couplings, quantum spins S would have mean-field and Curie–Weiss temperatures (S + 1)/S times as large as these classical ones.", "With a U the couplings and magnons may still be too strong. Classical spins order too low, which can hide that in the temperature.", "The remaining notes are on the crystal's structure and ground state.", "In our tests on five chlorides and bromides, the gap in r²SCAN with a U was up to 1.5 eV too narrow.", "r²SCAN+U+rVV10 can choose the wrong magnetic order, or give one to a crystal that really has none."], "caution": "Some of these results are doubtful; see the notes after them.", "values": {"neel_temperature_K": null, "mean_field_temperature_K": null, "curie_weiss_temperature_K": -1.2, "model_keeps_the_order": false, "magnon_bandwidth_meV": null, "mean_spins_with_what_they_induce_μB": {"Mn": 5.0}, "chief_couplings": [{"pair": "Mn–Mn", "distance_Å": 5.78, "neighbours": 2, "spins": "opposed", "J_meV": -0.02}, {"pair": "Mn–Mn", "distance_Å": 8.02, "neighbours": 4, "spins": "parallel", "J_meV": -0.05}, {"pair": "Mn–Mn", "distance_Å": 8.37, "neighbours": 2, "spins": "opposed", "J_meV": -0.03}]}, "structure": {"cell": {"a": 9.525, "b": 12.896, "c": 10.268, "beta": 112.02}, "sites": [["Cs", "4e", 0, 0.3497, 0.25], ["Ca", "4a", 0, 0, 0], ["Mn", "4e", 0, 0.6866, 0.25], ["Br", "4e", 0, 0.0792, 0.25], ["Br", "8f", 0.1116, 0.2068, 0.6079], ["Br", "8f", 0.188, 0.4231, 0.9422]], "relaxed_in": "r²SCAN+U+rVV10 (U = 1.7 eV on Mn)", "starting_structure": "a calculated one from the Alexandria database"}, "ground_state": {"method": "r²SCAN+U+rVV10", "program": "dft", "energy_above_hull_meV_per_atom": 67, "magnetic_order": "antiferromagnetic", "kind_of_order_is_decided_in_this_method": false}, "notes_on_the_results": {"notes": ["They are fitted to E = −Σ J e·e over pairs of unit vectors, so a positive J favours parallel spins. There are 4 couplings, out to 8.4 Å, which take in those of longer bonds. Of the couplings, 1 is too small to tell from none, and taken as none. The fit misses the energies by 0.02 meV per spin, where those energies span 0.31 meV per spin. One of the orders lies 0.19 meV per spin below the calculated order.", "All of one atom's couplings add up to: Mn −0.12 meV. In such a sum each counts as positive where it favours this order. In the model, parallel spins lie 0.10 meV per spin above this order, with the structure held.", "Cooled in UppASD, the model ends in another collinear order, 0.22 meV per spin below this order. In that state the Mn–Mn pairs at 8.02 Å that are parallel in this order have a mean cosine of −1.00.", "In a classical Monte Carlo (UppASD) the cooled state orders at 0.91 K, against 1.2 K in mean field. Since that state isn't the collinear order that was calculated, neither of its temperatures is given as a value.", "The remaining notes are on the crystal's structure and ground state.", "The magnetic order is undecided, since the lowest states are too close to rank with confidence.", "The gap depends on the order: in r²SCAN+U+rVV10 and on the same k-points, another state, with a net moment of 5.0 μB per formula unit, has a gap that is 0.31 eV narrower."]}, "run_times": {"this_property": ["r²SCAN+U+rVV10 single point, 12 runs (spin-polarised): from 8 s (16 atoms, 18 k-points) to 41 s (32 atoms, 12 k-points) on 16 vCPUs (Intel Xeon), summing to 4.7 min.", "UppASD, classical Heisenberg Monte Carlo temperature scan with the model's ground state (2 spins and 8 couplings per cell, supercells of some thousands of spins): 26 s on 16 vCPUs (AMD EPYC).", "Together these used 82 vCPU-minutes."]}}